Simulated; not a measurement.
{"material": "amorphous SiO₂/largely crystalline HfO₂ with an oxide layer of B, at 10.9×10¹⁴ cations/cm²", "family": "thinner and thicker dipole layers between amorphous silica and largely crystalline hafnia", "design": {"dopant": "B", "codopant": null, "share": 50, "cations": 12}, "added_cations_1e14_per_cm2": {"B": 10.88}, "method": "Learned potentials made this structure. NEP89 quenched the two films, and PET-MAD relaxed them, and then, with every mass set to 25 u, melted the middle of the stack at 5000 K, held it at 3200 K for 4.5 ps, cooled it to 1400 K in 9 ps and then to 100 K, and relaxed it. r²SCAN at 500 eV (PAW, Γ point, dipole correction) then relaxed it for up to 12 steps, towards 0.12 eV/Å. Atoms tagged 0 stayed where the potentials put them, and those tagged 2 moved as one body. The undoped stacks' and crystalline oxides' values were calculated beforehand in the DFT code, with the same PAW files. A threshold shift is the vacuum step of a blank, which is the same stack with a layer of HfO₂, less this stack's. The blank's layer has as many cations as this one. What HSE06 adds to the blank is taken from a blank with eight. No cell was tested for whether bonds still join the silica to the hafnia.", "check_against_measurements": "At this dose the method failed its check. With La, Al and Y, mean shifts from the blank were 0.37 V off, where predicting no shift gives 0.29, though the three came out in the measured order. From the stack with no layer, which wasn't the check's zero, they were 0.20 V off. The measured values were interpolated or scaled from other doses, and the other elements and quantities are unchecked at this one. No measured shift was compared for B.", "limits": "There is no silicon channel, gate metal or fixed charge, and the layer was put at the interface by hand. The potentials have no explicit long-range electrostatics. PET-MAD's energies favour large dipoles more than r²SCAN's do, so it probably exaggerates differences between layers. The slab's free faces can set its gap. The melt's height is fixed by an assumed volume for each oxide, which the added thickness mostly repeats.", "note": "This is one small glass. Its step scatters from glass to glass by 0.6 to 1.2 V, depending on the layer, so only the mean of many is a prediction. A state's shares are as the DFT code divides it among the atoms, and another division would give other shares.", "zero_of_the_shifts": "The blank only adds HfO₂ to HfO₂, which should shift nothing, yet its vacuum step lies 0.41 ± 0.05 V from that of the stack with no layer, for an unknown cause. So the zero of these shifts is unsure by about that much, and those from the blank were mostly more negative than the measured ones. This layer's mean shift is negative from the blank and positive from the stack with no layer, so the calculation doesn't show which way it moves a threshold.", "threshold_shift_of_all_cells_V": {"mean": -0.184, "standard_error": 0.105, "cells": 127, "mean_from_the_stack_with_no_layer": 0.22}, "r2SCAN": {"vacuum_step_hafnia_less_silica_eV": -0.163, "slab_gap_eV": 4.19, "highest_filled_state_shares": {"Si": 0.0, "O": 0.96, "Hf": 0.04, "B": 0.0}, "lowest_empty_state_shares": {"Si": 0.21, "O": 0.68, "Hf": 0.01, "B": 0.09}, "threshold_shift_V": -1.773, "largest_force_left_eV_per_angstrom": 0.115, "dopants": {"B": {"effective_coordination_number": 2.87, "oxygen_bond_angstrom": 1.356, "share_of_its_oxygens_on_Si": 0.45, "share_of_its_oxygens_on_Hf": 0.45}}, "Si_O_Si_bridges": 39, "oxygens_on_one_Si": 18, "O_O_bonds": 0}, "structure_from_the_learned_potentials": {"cell_angstrom": [10.5, 10.5, 30.0], "elements": "Si O Si Si Si O O Si O O Si O O O O O Si O Si O O O O Si O Si Si O O O O Si O O O Si Si Si O O O Si Si Si Si O Si O O O O O O Si O O Si O O O O O O O O O Si O O Si O O Hf Hf O O O O Hf O Hf O O O O O O O Hf O O O O Hf Hf O O O Hf Hf O O Hf Hf O O O Hf O O O O O O O Hf Hf O Hf O O O O O O O O Hf O Hf O Hf Hf O O Hf O Hf O Hf O Hf Hf O O B O B O B O O O O B O B O B O O B O B B B O O O O O B B O", "tags": "000101000001100001110101011000110100001110110110101011000011010011101011212221211122111211212222122122212211221122212211112211121211211221221111111111111111111111111111111111", "positions_angstrom": [[4.517, 4.554, 6.384], [3.075, 4.313, 7.077], [4.161, 9.939, 6.401], [6.737, 4.401, 17.142], [8.043, 7.101, 6.467], [4.215, 0.604, 10.473], [4.951, 3.144, 5.728], [3.866, 0.668, 8.882], [1.1, 3.578, 8.744], [8.564, 9.489, 8.833], [5.426, 1.963, 6.744], [9.956, 0.148, 10.831], [0.785, 4.006, 12.603], [9.339, 2.092, 8.472], [1.422, 2.11, 6.637], [8.844, 5.83, 5.87], [1.598, 0.598, 7.217], [6.906, 4.45, 18.718], [3.837, 1.408, 11.84], [8.396, 8.464, 11.124], [9.036, 8.365, 6.529], [5.234, 7.521, 12.202], [6.899, 2.22, 7.31], [4.492, 6.548, 11.083], [2.257, 0.732, 8.696], [5.302, 7.697, 13.844], [9.575, 9.189, 10.162], [7.51, 6.721, 7.964], [4.508, 1.939, 8.098], [8.569, 0.456, 6.575], [2.967, 7.114, 10.695], [1.362, 7.083, 11.072], [5.689, 4.797, 7.491], [10.032, 7.845, 14.322], [2.621, 10.382, 6.182], [6.006, 6.187, 8.263], [9.541, 4.578, 6.586], [8.461, 1.982, 7.091], [3.882, 7.173, 14.376], [5.523, 6.32, 9.825], [0.42, 8.25, 10.294], [9.264, 9.726, 7.365], [5.19, 4.051, 12.62], [0.706, 6.747, 14.215], [1.624, 3.633, 7.191], [2.408, 2.158, 11.548], [1.413, 2.54, 12.762], [5.227, 0.574, 5.93], [6.525, 6.733, 14.428], [0.638, 4.596, 6.326], [4.302, 5.07, 11.726], [5.017, 7.252, 7.542], [9.347, 9.972, 14.787], [2.84, 0.918, 14.619], [9.304, 4.631, 8.219], [4.519, 5.859, 5.393], [5.155, 7.275, 5.916], [0.322, 10.137, 7.41], [6.761, 4.454, 12.502], [3.59, 0.483, 13.185], [6.736, 7.377, 5.532], [1.283, 6.96, 12.698], [4.384, 8.617, 5.495], [4.37, 9.854, 8.041], [0.597, 5.723, 10.6], [9.722, 3.478, 10.66], [10.274, 4.712, 11.549], [8.979, 3.137, 6.069], [1.794, 7.02, 15.355], [10.008, 3.449, 9.104], [4.973, 2.533, 12.099], [8.942, 5.374, 12.184], [3.64, 2.888, 23.087], [5.919, 5.305, 20.504], [8.884, 1.478, 22.602], [3.642, 1.516, 24.561], [1.893, 4.006, 22.785], [1.928, 5.726, 19.386], [0.142, 2.892, 23.082], [7.048, 3.187, 21.056], [5.49, 8.741, 20.254], [10.113, 5.209, 19.495], [5.389, 1.478, 22.601], [3.638, 6.776, 24.532], [6.789, 0.094, 16.952], [1.248, 3.511, 18.945], [7.243, 8.061, 21.014], [1.895, 9.263, 22.773], [8.893, 7.185, 20.174], [4.916, 2.186, 18.866], [7.141, 4.337, 24.605], [3.403, 8.445, 16.344], [3.637, 4.334, 24.607], [0.144, 8.146, 23.053], [5.389, 5.484, 24.171], [8.889, 4.003, 22.79], [8.345, 7.117, 18.264], [3.647, 9.572, 24.591], [8.894, 0.222, 24.179], [6.471, 1.029, 18.662], [5.389, 4.004, 22.795], [0.143, 4.336, 24.6], [7.144, 8.143, 23.057], [0.217, 9.858, 18.494], [0.14, 6.776, 24.525], [5.386, 6.731, 22.579], [4.91, 9.877, 18.668], [8.699, 3.716, 20.102], [5.398, 9.261, 22.776], [1.893, 6.736, 22.575], [0.2, 7.836, 20.89], [7.906, 5.517, 20.677], [7.138, 1.518, 24.562], [0.145, 9.574, 24.591], [0.143, 1.517, 24.552], [8.768, 0.422, 20.735], [3.645, 8.144, 23.055], [7.138, 6.776, 24.534], [3.342, 10.056, 17.477], [4.402, 4.244, 19.952], [5.252, 4.271, 16.448], [2.033, 0.725, 18.503], [8.885, 6.733, 22.576], [7.147, 9.573, 24.596], [6.745, 0.009, 20.357], [10.432, 5.414, 14.612], [10.338, 2.816, 20.985], [1.892, 5.484, 24.164], [10.12, 0.848, 17.331], [7.138, 2.89, 23.088], [3.662, 8.328, 20.973], [7.296, 9.938, 15.21], [8.89, 5.484, 24.166], [9.031, 9.314, 19.566], [8.338, 1.762, 19.289], [5.396, 0.222, 24.18], [1.897, 1.48, 22.6], [10.225, 1.233, 15.493], [8.893, 9.261, 22.774], [1.896, 0.222, 24.177], [8.066, 1.419, 15.051], [1.552, 1.926, 20.105], [2.013, 7.45, 20.224], [7.81, 7.937, 16.064], [7.465, 9.943, 12.925], [7.22, 6.738, 15.604], [7.513, 2.99, 16.753], [3.049, 7.568, 15.395], [5.651, 9.132, 14.475], [10.407, 0.246, 12.124], [4.616, 4.254, 14.138], [8.48, 4.107, 14.115], [1.924, 8.689, 18.669], [5.432, 6.914, 19.517], [8.027, 4.661, 12.951], [7.441, 5.612, 16.312], [0.927, 4.8, 19.252], [2.236, 2.412, 14.158], [5.262, 3.714, 15.196], [0.274, 0.332, 20.362], [10.252, 3.198, 15.363], [7.849, 9.188, 12.034], [9.879, 8.558, 17.159], [4.28, 2.908, 19.84], [7.25, 2.38, 15.545], [10.048, 9.134, 13.992], [3.775, 0.81, 15.925], [3.432, 2.315, 20.764], [6.07, 2.628, 14.898], [0.059, 9.556, 12.787], [0.173, 1.435, 12.769], [9.753, 4.245, 14.701], [8.752, 7.863, 17.236], [1.456, 0.188, 15.078]]}, "structure_after_r2SCAN": {"cell_angstrom": [10.5, 10.5, 30.0], "elements": "Si O Si Si Si O O Si O O Si O O O O O Si O Si O O O O Si O Si Si O O O O Si O O O Si Si Si O O O Si Si Si Si O Si O O O O O O Si O O Si O O O O O O O O O Si O O Si O O Hf Hf O O O O Hf O Hf O O O O O O O Hf O O O O Hf Hf O O O Hf Hf O O Hf Hf O O O Hf O O O O O O O Hf Hf O Hf O O O O O O O O Hf O Hf O Hf Hf O O Hf O Hf O Hf O Hf Hf O O B O B O B O O O O B O B O B O O B O B B B O O O O O B B O", "tags": "000101000001100001110101011000110100001110110110101011000011010011101011212221211122111211212222122122212211221122212211112211121211211221221111111111111111111111111111111111", "positions_angstrom": [[4.517, 4.554, 6.384], [3.075, 4.313, 7.077], [4.161, 9.939, 6.401], [6.555, 4.631, 17.021], [8.043, 7.101, 6.467], [4.151, 0.636, 10.481], [4.951, 3.144, 5.728], [3.866, 0.668, 8.882], [1.1, 3.578, 8.744], [8.564, 9.489, 8.833], [5.426, 1.963, 6.744], [9.896, 0.264, 10.783], [0.698, 4.156, 12.544], [9.339, 2.092, 8.472], [1.422, 2.11, 6.637], [8.844, 5.83, 5.87], [1.598, 0.598, 7.217], [6.655, 4.72, 18.594], [3.712, 1.486, 11.81], [8.31, 8.62, 11.157], [9.036, 8.365, 6.529], [5.049, 7.585, 12.128], [6.899, 2.22, 7.31], [4.374, 6.597, 11.001], [2.257, 0.732, 8.696], [5.087, 7.823, 13.764], [9.514, 9.277, 10.189], [7.51, 6.721, 7.964], [4.508, 1.939, 8.098], [8.569, 0.456, 6.575], [2.854, 7.165, 10.595], [1.263, 7.151, 11.006], [5.689, 4.797, 7.491], [9.713, 7.944, 14.115], [2.621, 10.382, 6.182], [6.006, 6.187, 8.263], [9.541, 4.578, 6.586], [8.461, 1.982, 7.091], [3.65, 7.363, 14.309], [5.481, 6.36, 9.801], [0.346, 8.341, 10.26], [9.264, 9.726, 7.365], [5.053, 4.139, 12.525], [0.484, 6.937, 14.12], [1.624, 3.633, 7.191], [2.299, 2.258, 11.477], [1.315, 2.685, 12.692], [5.227, 0.574, 5.93], [6.289, 6.854, 14.355], [0.638, 4.596, 6.326], [4.156, 5.105, 11.583], [5.017, 7.252, 7.542], [9.126, 10.111, 14.692], [2.671, 1.084, 14.581], [9.304, 4.631, 8.219], [4.519, 5.859, 5.393], [5.155, 7.275, 5.916], [0.322, 10.137, 7.41], [6.62, 4.564, 12.397], [3.407, 0.589, 13.152], [6.736, 7.377, 5.532], [1.13, 7.071, 12.618], [4.384, 8.617, 5.495], [4.37, 9.854, 8.041], [0.478, 5.81, 10.513], [9.671, 3.517, 10.641], [10.165, 4.81, 11.484], [8.979, 3.137, 6.069], [1.517, 7.403, 15.242], [10.008, 3.449, 9.104], [4.859, 2.603, 12.05], [8.807, 5.46, 12.06], [3.321, 3.205, 22.95], [5.598, 5.64, 20.388], [8.565, 1.794, 22.465], [3.324, 1.832, 24.424], [1.574, 4.322, 22.648], [1.608, 5.982, 19.285], [-0.177, 3.208, 22.945], [6.729, 3.463, 20.923], [5.168, 9.047, 20.148], [9.777, 5.519, 19.363], [5.07, 1.794, 22.464], [3.319, 7.092, 24.395], [6.544, 0.327, 16.828], [0.879, 3.791, 18.782], [6.913, 8.348, 20.885], [1.576, 9.579, 22.636], [8.57, 7.473, 20.077], [4.64, 2.485, 18.738], [6.822, 4.653, 24.468], [3.221, 8.691, 16.249], [3.318, 4.65, 24.47], [-0.175, 8.462, 22.916], [5.07, 5.8, 24.034], [8.57, 4.32, 22.653], [7.939, 7.406, 18.19], [3.328, 9.888, 24.454], [8.575, 0.538, 24.042], [6.172, 1.305, 18.534], [5.07, 4.32, 22.658], [-0.176, 4.653, 24.463], [6.825, 8.459, 22.92], [-0.085, 10.073, 18.43], [-0.179, 7.092, 24.388], [5.067, 7.047, 22.442], [4.609, 10.18, 18.56], [8.37, 4.012, 19.982], [5.079, 9.577, 22.639], [1.574, 7.052, 22.438], [-0.1, 8.15, 20.733], [7.571, 5.808, 20.58], [6.819, 1.834, 24.426], [-0.174, 9.89, 24.454], [-0.176, 1.834, 24.415], [8.448, 0.715, 20.625], [3.326, 8.46, 22.918], [6.819, 7.093, 24.397], [3.028, 10.288, 17.407], [4.124, 4.544, 19.815], [5.085, 4.527, 16.304], [1.712, 0.992, 18.379], [8.566, 7.049, 22.439], [6.828, 9.889, 24.459], [6.436, 0.304, 20.231], [10.316, 5.562, 14.555], [10.029, 3.123, 20.855], [1.573, 5.8, 24.027], [9.8, 1.012, 17.215], [6.819, 3.206, 22.951], [3.333, 8.64, 20.845], [7.059, 10.138, 15.122], [8.572, 5.8, 24.029], [8.697, 9.593, 19.454], [8.031, 2.043, 19.171], [5.077, 0.538, 24.043], [1.578, 1.796, 22.463], [10.007, 1.386, 15.4], [8.574, 9.577, 22.637], [1.577, 0.538, 24.04], [7.872, 1.617, 14.938], [1.221, 2.225, 19.959], [1.71, 7.696, 20.128], [7.548, 8.149, 15.949], [7.253, 10.222, 12.772], [7.019, 6.922, 15.504], [7.322, 3.213, 16.639], [2.817, 7.838, 15.302], [5.478, 9.28, 14.31], [10.321, 0.395, 12.085], [4.437, 4.429, 14.006], [8.324, 4.305, 14.047], [1.642, 8.938, 18.554], [5.081, 7.231, 19.391], [7.88, 4.787, 12.855], [7.326, 5.811, 16.206], [0.584, 5.083, 19.119], [2.13, 2.578, 14.082], [5.079, 3.919, 15.086], [-0.054, 0.627, 20.24], [10.091, 3.342, 15.255], [7.681, 9.41, 11.958], [9.603, 8.726, 17.104], [3.98, 3.213, 19.691], [7.059, 2.576, 15.448], [9.817, 9.264, 13.904], [3.606, 1.025, 15.877], [3.103, 2.633, 20.596], [5.871, 2.814, 14.805], [-0.052, 9.718, 12.767], [0.064, 1.593, 12.707], [9.603, 4.413, 14.632], [8.443, 8.084, 17.163], [1.278, 0.374, 15.051]]}, "run_times": ["melt and quench of 2 cells with the learned potential PET-MAD, 64 runs (174 atoms): 2,327 to 4,877 s each on 4 vCPUs (AMD EPYC, Intel Xeon).", "r²SCAN relaxation, 128 runs (174 atoms): 106 to 581 s each on 16 vCPUs (AMD EPYC, Intel Xeon).", "HSE06 single point, 4 runs (174 atoms): 406 to 969 s each on 16 vCPUs (AMD EPYC, Intel Xeon)."]}